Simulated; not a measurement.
{"formula": "Ti5Si3", "space_group": "P6_3/mcm", "property": "the elastic constants, and the bulk, shear and Young's moduli", "method": {"name": "small strains, starting from the crystal as relaxed in RPBE", "program": "our DFT code", "run_in": "RPBE", "as_run": ["Our DFT code strained the relaxed crystal, in RPBE."], "in_general": "The cell is strained slightly along each independent direction, its atoms are relaxed, and the elastic constants are read from the stresses, in the ground state's own method and magnetic order. The moduli are Hill's means for a dense polycrystal at 0 K. They say how a perfect crystal gives at first, and nothing of when it yields or breaks. Our DFT code, VASP or ABINIT gives the forces and stresses, and our own scripts fit the constants to them. Outside our DFT code they also relax the atoms, and they correct VASP's stress for its cutoff."}, "notes": ["Our DFT code strained the relaxed crystal, in RPBE."], "structure": {"cell": {"a": 7.519, "c": 5.172}, "sites": [["Ti", "4d", "1/3", "2/3", 0], ["Ti", "6g", 0.2507, 0, 0.25], ["Si", "6g", 0.6081, 0, 0.25]], "relaxed_in": "RPBE", "starting_structure": "a measured one from the Crystallography Open Database"}, "values": {"bulk_modulus_in_GPa": 133, "shear_modulus_in_GPa": 91, "Young's_modulus_in_GPa": 222}, "notes_on_the_results": {"notes": ["Elastic constants in GPa (atoms relaxed under strains of about 2%, x along a and y in the plane of a and b): C₁₁ = 268, C₁₂ = 104, C₁₃ = 49.6, C₃₃ = 257, C₄₄ = 89.4.", "A polycrystal, by Hill's mean: bulk modulus 133 GPa, shear modulus 90.8 GPa, Young's modulus 222 GPa, Poisson's ratio 0.22."]}, "run_times": {"this_calculation": ["Our DFT code, RPBE relaxation in a fixed cell for the elastic constants, 4 runs (16 atoms, 1,053 k-points): from 15 s (4 steps) to 78 s (5 steps) on 16 vCPUs, summing to 3.6 min."]}}